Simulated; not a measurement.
{"formula": "V3Ni6Ga", "space_group": "P2_1/m", "property": "relaxed structure and formation energy", "method": {"name": "r²SCAN", "program": "dft", "known_error": "On magnetic metals in our tests, it missed measured formation enthalpies by 0.08 eV per atom and volumes by 2% on average. Its competing phases and elements may have used any of our builds. Put on one zero, their energies agreed within 0.13 meV per atom in nine of ten, but about one magnetic run in fifty ended in another state."}, "notes": ["A learned potential took the relaxation's first steps, and DFT finished it. No distortion of lower symmetry was looked for, except any that an order of spins or orbitals brings, so the crystal may be unstable against one.", "The hull is built from a list of measured and predicted phases of these elements, in the same method. Most of those were relaxed by a learned potential and then loosely by DFT, which in a few left the potential's cell as it was.", "In our tests the cohesive energies of 22 transition metals missed by 0.4 eV per atom on average, and a compound carries its elements' errors in proportion.", "The states at the Fermi level are averaged over about 0.1 eV.", "A label such as V1 counts that element's sites, in the structure's order.", "The formation energy is relative to bcc V, ferromagnetic fcc Ni and α-Ga.", "Our list of phases has no other structure of this formula, so none was compared."], "caution": "Some of these results are doubtful; see the notes after them.", "structure": {"cell": {"a": 7.997, "b": 3.567, "c": 8.013, "beta": 90.06}, "sites": [["V", "2e", 0.0516, 0.25, 0.401], ["V", "2e", 0.2523, 0.25, 0.0015], ["V", "2e", 0.8493, 0.25, 0.7893], ["Ni", "2e", 0.1478, 0.25, 0.7069], ["Ni", "2e", 0.3584, 0.25, 0.3032], ["Ni", "2e", 0.5514, 0.25, 0.9017], ["Ni", "2e", 0.6565, 0.25, 0.1858], ["Ni", "2e", 0.7424, 0.25, 0.4908], ["Ni", "2e", 0.9517, 0.25, 0.097], ["Ga", "2e", 0.4421, 0.25, 0.618]], "relaxed_in": "r²SCAN", "before_relaxation": {"source": "a calculated one from the Alexandria database", "space_group": "P2_1/m", "cell": {"a": 8.09, "b": 3.592, "c": 8.106, "beta": 90.13}, "sites": [["V", "2e", 0.0511, 0.25, 0.3999], ["V", "2e", 0.252, 0.25, 0.0015], ["V", "2e", 0.8497, 0.25, 0.7886], ["Ni", "2e", 0.1461, 0.25, 0.7062], ["Ni", "2e", 0.3565, 0.25, 0.3026], ["Ni", "2e", 0.5525, 0.25, 0.902], ["Ni", "2e", 0.6566, 0.25, 0.1863], ["Ni", "2e", 0.7445, 0.25, 0.4919], ["Ni", "2e", 0.9518, 0.25, 0.0967], ["Ga", "2e", 0.4417, 0.25, 0.6182]]}}, "values": {"formation_energy_eV_per_atom": -0.222, "energy_above_hull_meV_per_atom": 41, "cohesive_energy_eV_per_atom": 4.7, "band_gap_eV": 0.0, "states_at_fermi_level_per_eV_per_atom": 0.79, "unenhanced_sommerfeld_coefficient_mJ_per_K2_per_mol_of_atoms": 1.86, "density_g_per_cm3": 8.35, "volume_Å3_per_atom": 11.43, "magnetic_order": "antiferromagnetic", "kind_of_order_is_decided_in_this_method": true, "net_moment_μB_per_formula_unit": 0.0, "dimensions_of_bonding": 3, "is_polar": false, "nearest_neighbours_Å": {"Ni–Ni": 2.43, "Ni–Ga": 2.44, "V–Ni": 2.44, "V–V": 2.48}, "neighbours": {"V1": "4 V (2 at 2.48 and 2 at 2.53 Å) and 8 Ni at 2.54 to 2.58 Å [cuboctahedron]", "V2": "10 Ni at 2.44 to 2.56 Å and 2 V at 2.58 Å [cuboctahedron]", "V3": "4 V (2 at 2.48 and 2 at 2.58 Å) and 8 Ni at 2.48 to 2.60 Å [cuboctahedron]", "Ni1": "1 Ga at 2.46 Å, 5 V at 2.48 to 2.57 Å and 6 Ni (2 at 2.51, 2 at 2.52 and 2 at 2.54 Å) [cuboctahedron]", "Ni2 and Ni5": "3 Ga at 2.47 to 2.61 Å, 5 Ni at 2.53 to 2.56 Å and 4 V at 2.54 to 2.58 Å [cuboctahedron]", "Ni3": "7 Ni at 2.43 to 2.54 Å, 1 Ga at 2.44 Å and 4 V (2 at 2.50, 1 at 2.52 and 1 at 2.55 Å) [cuboctahedron]", "Ni4": "8 Ni at 2.43 to 2.56 Å, 2 V at 2.44 Å and 2 Ga at 2.51 Å [cuboctahedron]", "Ni6": "5 Ni (1 at 2.47, 2 at 2.49 and 2 at 2.51 Å) and 7 V at 2.52 to 2.60 Å [cuboctahedron]", "Ga": "10 Ni at 2.44 to 2.61 Å and 2 Ga at 2.76 Å [cuboctahedron]"}, "shortest_distances_of_other_pairs_Å": {"V–Ga": 3.43}, "lowest_mixture_of_other_formulas": [{"formula": "VNi2", "space_group": "Immm", "share_of_atoms": 0.6, "formation_energy_eV_per_atom": -0.226, "structure_is_from": "the Materials Project"}, {"formula": "VNiGa", "space_group": "P6_3/mmc", "share_of_atoms": 0.24, "formation_energy_eV_per_atom": -0.346, "structure_is_from": "Alexandria"}, {"formula": "VNi6Ga", "space_group": "P4/mmm", "share_of_atoms": 0.16, "formation_energy_eV_per_atom": -0.279, "structure_is_from": "the Materials Project"}], "energy_above_that_mixture_meV_per_atom": 41}, "notes_on_the_results": {"notes": ["The relaxed crystal is itself among the listed phases, one from Alexandria.", "DFT often gives a metal weak moments that the real one lacks, so this one's may not be real."]}, "run_times": {"relaxation_and_ground_state": ["The learned potential PET-OMat, first guess at the structure, which DFT may not use (20 atoms): 12 s on 4 vCPUs (AMD EPYC).", "r²SCAN single point, with its SCF unconverged (20 atoms, 40 k-points, spin-polarised): 7.1 min on 4 vCPUs (Intel Xeon).", "r²SCAN single point (20 atoms, 40 k-points, spin-polarised): 2.0 min on 16 vCPUs (AMD EPYC).", "r²SCAN relaxation, 3 runs (spin-polarised): from 59 s (20 atoms, 180 k-points, 6 steps) to 1.7 min (40 atoms, 96 k-points, 5 steps) on 16 vCPUs, summing to 3.9 min.", "r²SCAN single point, 30 runs: from 16 s (20 atoms, 192 k-points, spin-polarised, light settings) to 5.4 min (40 atoms, 96 k-points, spin-polarised, light settings) on 16 vCPUs, summing to 46 min.", "r²SCAN single point with band energies (40 atoms, 192 k-points, bands at 148 k-points, spin-polarised): 4.6 min on 16 vCPUs (Intel Xeon).", "Together these used 16 vCPU-hours."]}}